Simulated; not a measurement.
{"formula": "PtCu2Zn4", "space_group": "I4/mmm", "property": "electric field gradients and quadrupole couplings", "method": {"name": "r²SCAN", "program": "dft", "known_error": "These runs use's own PAW data, which differ from the ground state's."}, "notes": ["The gradients are for atoms at rest. Vzz is the tensor's principal value of largest size. A coupling is the size of eQVzz/h, for the isotope's tabulated quadrupole moment Q (Stone, IAEA, INDC(NDS)-0833, 2021).", "Spin–orbit coupling is left out, which can move the gradients at and beside Pt. In our tests it moved some heavy elements' by next to nothing, and Bi's in Bi₂Se₃ by over half.", "We haven't compared a gradient at Pt with measurement, so the known error doesn't cover it."], "caution": "Some of these results are doubtful; see the notes after them.", "values": {"sites": {"Pt": {"Vzz_1e21_V_per_m2": 2.88, "asymmetry": 0.0, "Vzz_axis": "along c"}, "Cu": {"Vzz_1e21_V_per_m2": -5.43, "asymmetry": 0.66, "isotope": "63Cu", "quadrupole_coupling_size_MHz": 28.9, "highest_NQR_line_MHz": 15.5}, "Zn": {"Vzz_1e21_V_per_m2": -7.9, "asymmetry": 0.97, "isotope": "67Zn", "quadrupole_coupling_size_MHz": 23.3, "highest_NQR_line_MHz": 6.2}}}, "structure": {"cell": {"a": 5.38, "c": 7.023}, "sites": [["Pt", "2a", 0, 0, 0], ["Cu", "4c", 0, 0.5, 0], ["Zn", "8f", 0.25, 0.25, 0.25]], "relaxed_in": "r²SCAN", "starting_structure": "a calculated one from the Alexandria database"}, "ground_state": {"method": "r²SCAN", "program": "dft", "energy_above_hull_meV_per_atom": 67, "magnetic_order": "none"}, "notes_on_the_results": {"notes": ["By Löwdin's projections in the DFT code, Pt's d orbitals hold 9.32 electrons, and dxy + dx²−y² − (dxz + dyz)/2 − dz² is −0.01, with z along the axis of Vzz. These counts move charge from anions to cations, so they compare only between sites with like neighbours, and to about 0.03 electron. A positive imbalance makes Vzz more positive, but uneven p orbitals, which aren't counted, often outweigh it.", "The gradient at Pt is what is left of large parts that cancel.", "At Cu and Zn, a coarser mesh of k-points may change the gradient by up to a quarter, or by 0.04 × 10²¹ V/m² where it is small.", "Where the asymmetry is near 1, Vzz's sign and axis say little."]}, "run_times": {"this_property": ["r²SCAN single point with electric field gradients (7 atoms, 16×16×16 k-mesh): 37 s on 4 vCPUs (Intel Xeon).", "r²SCAN single point with electric field gradients on a coarser k-mesh as a check (7 atoms, 12×12×12 k-mesh): 40 s on 4 vCPUs (Intel Xeon).", "r²SCAN single point (7 atoms, 10×10×10 k-mesh): 22 s on 4 vCPUs (AMD EPYC).", "Together these used 6.6 vCPU-minutes."]}}